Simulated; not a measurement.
{"formula": "VRuSb", "space_group": "F-43m", "property": "point defect", "of": {"defect": "Sn on Sb's site"}, "method": {"name": "HSE06 supercell at one k-point, with the atoms held where r²SCAN left them after a search in PBEsol, and corrected for its size", "program": "VASP 6.6.1, with our DFT code for the band gap and the permittivities, and pydefect 0.10.1 for the correction"}, "notes": ["Charges from +1 to −1 were calculated, in a supercell of 48 atoms whose images lie 10.4 Å apart. There, at one mean-value k-point, away from Γ, VASP relaxed eight defect structures with PBEsol, and then, with r²SCAN, the best at each charge that the defect held. A relaxation stops, often at its first step in the second functional, once it is predicted to gain under 4 meV more in the first or 8 meV in the second, and that gain is counted. One that runs out of steps may have up to 50 meV left. The size correction (after Kumagai and Oba) uses a static permittivity of 49.", "Only the nearest neighbours are listed, so longer bonds may be left out."], "caution": "Some of these results are doubtful; see the notes after them.", "structure": {"cell": {"a": 6.007}, "sites": [["V", "4a", 0, 0, 0], ["Ru", "4c", 0.25, 0.25, 0.25], ["Sb", "4b", 0.5, 0.5, 0.5]], "relaxed_in": "r²SCAN", "starting_structure": "a calculated one from the Materials Project"}, "values": {"host_band_gap_eV": 1.16}, "ground_state": {"method": "r²SCAN", "program": "our DFT code", "energy_above_hull_meV_per_atom": 14, "magnetic_order": "none"}, "notes_on_the_results": {"notes": ["VASP then ran HSE06 on two of the defect's structures and on the perfect cell, with the atoms held. Those are the states that were stable in r²SCAN or might become so, and the hybrid hasn't tested any other charge. The valence-band top is the perfect cell's highest level, moved by r²SCAN's step from its k-point to the true top, and the gap of 1.2 eV is HSE06's by our DFT code. These values leave out spin–orbit coupling, which narrows the ground state's gap by 0.03 eV.", "A carrier is widely spread in the hybrid. In so small a cell its exchange with itself and the size correction then make its level too deep, so that isn't settled. In our tests such acceptors came out 0.15 to 0.35 eV deeper than measured.", "As the Fermi level rises through the gap, the defect's charge seems to go from 0 to −1. (0/−1) isn't settled, and came out 0.71 eV above the valence-band top and 0.46 eV below the conduction-band bottom. No positive state was found to be stable in the gap.", "Counting from the valence-band top, the study from r²SCAN's energies, in the same gap, has (0/−1) shallow, under 0.01 eV from the valence-band top by a hydrogen-like model.", "At a charge of −1, it has 4 Ru at 2.63 Å and 6 V at 3.00 Å, where Sb had 4 Ru at 2.60 Å and 6 V at 3.00 Å. At a charge of 0, with one unpaired electron, it has 4 Ru at 2.63 Å and 6 V at 3.00 Å, where Sb had 4 Ru at 2.60 Å and 6 V at 3.00 Å.", "At a charge of 0 a carrier has a wide orbital, which in so small a cell gains up to 0.15 eV too much by exchange with itself, so it may be bound that much less.", "At a charge of 0 the host's own atoms have taken moments in the hybrid, which the runs without spin lack. That can make it far too stable, so these levels and energies can't be trusted.", "The remaining notes are on the crystal's structure and ground state.", "In r²SCAN, a gap as narrow as this crystal's is often half the real one, or less."], "on_the_method": {"known_error": "Only two deep acceptors' levels were checked, which were 0.06 and 0.13 eV deeper than measured."}}, "run_times": {"this_property": ["Our DFT code, r²SCAN single point (3 atoms, 6×6×6 k-mesh): 3 s on 4 vCPUs (AMD EPYC).", "Our DFT code, HSE06 single point with band energies (3 atoms, 7×7×7 k-mesh, bands at 7 k-points): 32 s on 16 vCPUs (AMD EPYC).", "Our DFT code, r²SCAN single point with band energies (3 atoms, 7×7×7 k-mesh, bands at 4 k-points): 3 s on 4 vCPUs (AMD EPYC).", "Our DFT code, r²SCAN DFPT Γ-point phonons, permittivity and Born charges with their ground state (3 atoms, 432 k-points, further k-points of its own for the field's response): 19 s on 4 vCPUs (AMD EPYC).", "pydefect, finite-size charge corrections, 8 runs: 1 to 2 s each on 4 vCPUs (AMD EPYC), summing to 15 s.", "Its runs, timed or not, include those on the perfect crystal, and the semilocal search for the defect's structures."]}}